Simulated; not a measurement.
{"kind": "the pinning of a ferroelectric domain wall by a point defect", "material": "AlN", "phase": "wurtzite (P6₃mc), whose non-polar parent has flat hexagonal layers. That phase is assumed, and needn't be the stable one, nor switch in practice", "condition": "on its own relaxed lattice", "wall": "180° wall on (10-10), the zigzag inversion boundary IDB*", "defect": "B in place of Al paired with Sc in place of Al, neutral", "site": "at (0.333, 0.667, 0) and (−0.333, 0.333, −0.5) of the non-polar parent's cell", "method": "Plane-wave PAW DFT at 0 K, with no applied field and no zero-point energy, in our DFT code, whose builds are named with the runs below. The main method is r²SCAN+rVV10, on whose forces the structures were relaxed. The periodic cell has 216 sites and two walls, and is 24 Å long. Its vectors are held at the clean cell's, midway through a step. The defect repeats every 9.3 Å along the wall, one to 93 Å², and every energy is for that area. One wall was put at 4 places, 2.7 Å apart. At each, the defect began on its own site, wherever the switching had carried that, and its diffusion wasn't searched. Deep in a domain the defect lies 8.1 Å or more from either wall. Each time DFT relaxed it, the learned potential PET-MAD then relaxed 11 shaken copies, and DFT tried the lowest other forms that it found, and those from the wall's other places, if any. A wall's stated distance leaves out any slide or lean of under a fifth of a step. At its lowest place, the host's moves and any empty site count from a clean cell whose wall lies only about there, which can shift them by 0.1 Å or more. A climbing elastic band joins each place to the next. It began on the clean wall's path, and on another too where PET-MAD found a lower one from other orders of the moving rows. The wall was held flat, so that all the rows of atoms in one plane reverse together, and PET-MAD proposed the band's steps. A wall that moves row by row meets lower barriers. The values in r²SCAN, PBEsol, LDA and HSE06 are single points on the main method's structures, stretched to each one's own lattice, which tend to agree better than separate relaxations would. Our DFT code's energies are on a shifted 2×2×1 k-mesh, at a cutoff of 540 eV (510 in HSE06). Its search for lower electronic states was on for each of those points, which were closed shells, without spin.", "numerical_checks": "For 55 cases in AlN, GaN and ZnO, a cell of 1.5 or 2 times the area, with longer columns, changed 54 bindings by 0.012 eV on average (7% of their mean size, and 0.15 eV at most, though some under 0.04 eV rose by half or more), and one by 0.22 eV, or 46% (GaN's N vacancy with a charge of +3, which took another form in the wider cell). But the barrier through the defect, less the clean wall's, fell in 46 of the 47 that have one, on average by about 100% of its mean size, and in nine enough to change its sign. For three defects in PbTiO₃, at 2.25 times the area, those two changes were 27% and 87%. For six at HfO₂'s Pbca wall, at twice the area, they were 7% and 104%, and for a charged vacancy the second changed sign. At another of HfO₂'s (010) walls three bindings fell by 8 to 38%, most for a charged vacancy that had held the wall partway through a step. So barriers, and such bindings, hold only for the cell that is named. Other walls of fluorites, and the niobates, hadn't been compared so. In 16 cases VASP's bindings on the same structures differed by 4% on average. Three times as many shaken copies changed none of 15 defects in AlN, HfO₂ and PbTiO₃ by over 1 meV, but shakes can miss a lower form altogether. Only fluorites can have had such starts, and the method says if they did. ", "series": ["The 180° wall on (10-10), the zigzag inversion boundary IDB*, in AlN, on its own relaxed lattice, with a defect at (0.333, 0.667, 0) and (−0.333, 0.333, −0.5) of the non-polar parent's cell, in a supercell of 216 sites, changing the defect"], "lab_check": "No measured barrier or binding energy was found, nor any directly measured wall energy, so those are unchecked. The main method met five of six marks on walls' structure and gap, which were set beforehand. At GaN's (10-10) wall one domain's Ga layers lie 7.5 pm along c from the other's N layers, against a measured 8 ± 1 (7% less), and the wall expands by 4.7 pm, against 0 ± 4, which is the miss (1.7% of the planes' spacing; Labat et al., doi:10.1021/acsnano.5b03857). That plane is lower than (11-20), as is seen. The gap there is unchanged within 0.4%, where luminescence suggests a fall of 0.55% (arXiv:1607.04036). That met its mark only barely, so small changes of a gap shouldn't be trusted. In GaN with 31% Sc, the steps between facing columns are 2% larger for the metals, and 15% smaller for N, than those imaged in a film that its authors modelled at that share (arXiv:2312.08645).", "frame": "The wall lies in the xy plane, with the domain A above it and B below, and a step moves it upwards, so that B grows. From the non-polar parent, A's cations are shifted against its anions towards +x, and B's towards −x, and at a 90° wall both towards +z as well. A row is a line of atoms along x.", "meanings": "The binding energy is how far the lowest of the wall's places lies below the defect deep in the domain that it prefers. It's about zero or negative for a defect that repels the wall. The highest climb is the largest rise from any place to a later one as the wall passes, where steps beyond those calculated are taken to have the clean barrier.", "binding_energy_eV": {"r²SCAN+rVV10": 0.129, "r²SCAN": 0.128, "PBEsol": 0.124, "LDA": 0.126, "HSE06": 0.128}, "energy_deep_in_B_less_that_deep_in_A_eV": {"r²SCAN+rVV10": -0.086, "r²SCAN": -0.085, "PBEsol": -0.077, "LDA": -0.082, "HSE06": -0.082}, "clean_wall's_barrier_eV": {"r²SCAN+rVV10": 3.109, "r²SCAN": 3.11, "PBEsol": 2.868, "LDA": 2.976, "HSE06": 3.071}, "highest_climb_to_pass_the_defect_upwards_and_downwards_eV": {"r²SCAN+rVV10": [3.241, 3.387], "r²SCAN": [3.243, 3.39], "PBEsol": [2.992, 3.069], "LDA": [3.103, 3.185], "HSE06": [3.2, 3.324]}, "agreement": "The methods agree on the sign of the defect's binding energy to the wall, and span 4% of the largest value. The methods agree on the sign of the highest climb to pass the defect, in the harder direction, less the clean wall's barrier, and span 28% of the largest value.", "as_the_wall_passes": {"states": ["defect deep in A", "wall 2.7 Å below the pair's middle", "top of band 1", "wall 0.0 Å above the pair's middle", "top of band 2", "wall 2.7 Å above the pair's middle", "top of band 3", "wall 5.4 Å above the pair's middle", "defect deep in B"], "energies_eV": {"r²SCAN+rVV10": [0.0, 0.037, 3.172, -0.151, 2.837, -0.215, 3.026, -0.092, -0.086], "r²SCAN": [0.0, 0.037, 3.177, -0.149, 2.822, -0.213, 3.029, -0.091, -0.085], "PBEsol": [0.0, 0.02, 2.865, -0.151, 2.626, -0.201, 2.791, -0.081, -0.077], "LDA": [0.0, 0.023, 2.968, -0.156, 2.736, -0.208, 2.894, -0.087, -0.082], "HSE06": [0.0, 0.028, 3.114, -0.157, 2.787, -0.21, 2.99, -0.088, -0.082]}}, "in_r²SCAN+rVV10": {"clean_wall_energy_mJ_per_m2": 257, "single_domain": {"lattice_Å": {"a": 3.104, "c": 4.973}, "change_of_polarisation_as_the_wall_passes_by_Berry_phases_µC_per_cm2": 269.7}, "deep_in_A": {"B in place of Al": {"distances_to_the_nearest_counter_ions_Å": [1.64, 1.65, 1.7, 1.7, 3.24], "Bader_charge": 2.18}, "Sc in place of Al": {"distances_to_the_nearest_counter_ions_Å": [2.02, 2.04, 2.04, 2.1, 3.1], "Bader_charge": 1.88}, "from_the_first_part_to_the_second_Å": [-2.55, 0.0, -1.74], "furthest_move_of_a_host_atom": "N, by 0.30 Å"}, "deep_in_B": {"B in place of Al": {"distances_to_the_nearest_counter_ions_Å": [1.59, 1.67, 1.67, 1.77, 3.13], "Bader_charge": 2.18}, "Sc in place of Al": {"distances_to_the_nearest_counter_ions_Å": [2.03, 2.03, 2.06, 2.09, 2.81], "Bader_charge": 1.88}, "from_the_first_part_to_the_second_Å": [-2.3, 0.0, -1.83], "furthest_move_of_a_host_atom": "N, by 0.34 Å"}, "at_the_lowest_of_the_wall's_places": {"B in place of Al": {"distances_to_the_nearest_counter_ions_Å": [1.58, 1.64, 1.64, 1.8, 3.14], "Bader_charge": 2.2}, "Sc in place of Al": {"distances_to_the_nearest_counter_ions_Å": [2.03, 2.03, 2.08, 2.09, 2.81], "Bader_charge": 1.89}, "from_the_first_part_to_the_second_Å": [-2.3, 0.0, -1.84], "furthest_move_of_a_host_atom": "N, by 0.36 Å"}}, "from_the_last_filled_level_to_the_first_empty_one_on_the_k-mesh_deep_in_A_deep_in_B_and_at_the_lowest_place_eV": {"r²SCAN+rVV10": [5.26, 5.19, 5.16], "HSE06": [6.13, 6.12, 6.09], "with_the_walls_and_no_defect": {"r²SCAN+rVV10": 5.5, "HSE06": 6.26}}, "structure_in_r²SCAN+rVV10": {"about": "The atoms within 3.9 Å of the first-named part of the defect at the lowest of the wall's places, in Å from it.", "atoms": ["B 0.000 0.000 0.000", "N -1.574 0.000 0.107", "N 0.571 -1.383 0.678", "N 0.571 1.383 0.678", "N 0.505 0.000 -1.724", "Al -2.355 -1.552 0.813", "Al -2.355 1.552 0.813", "Sc -2.302 0.000 -1.841", "Al 2.503 -1.518 0.730", "Al 2.503 1.518 0.730", "Al 0.044 3.061 -0.115", "Al 0.044 -3.061 -0.115", "Al 0.677 -1.519 2.599", "Al 0.677 1.519 2.599", "Al 2.463 0.000 -1.864", "N 3.143 0.000 -0.111", "Al 0.063 1.570 -2.766", "Al 0.063 -1.570 -2.766", "N 0.113 0.000 3.513", "N -1.841 3.098 -0.110", "N -1.841 -3.098 -0.110", "N 0.647 3.117 -1.893", "N 0.647 -3.118 -1.893", "N -1.810 1.675 -2.870", "N -1.810 -1.676 -2.870", "N -2.343 -1.560 2.679", "N -2.343 1.561 2.679"]}, "run_times": ["r²SCAN+rVV10 relaxation of the unit cell in our DFT code, with starts or steps proposed by the learned potential PET-MAD, and its Berry phases (4 atoms): 26 s on 8 vCPUs (AMD EPYC).", "r²SCAN+rVV10 relaxations and elastic bands of a clean wall in our DFT code, with starts or steps proposed by the learned potential PET-MAD (36 atoms): 259 s on 8 vCPUs (AMD EPYC).", "r²SCAN+rVV10 single points in our DFT code, with a search for lower electronic states, 2 runs (36 to 216 atoms): 39 to 346 s each on 8 vCPUs (AMD EPYC).", "r²SCAN+rVV10 relaxations and elastic bands of the clean wall in the defect's cell, in our DFT code, with starts or steps proposed by the learned potential PET-MAD (216 atoms): 1,138 s on 16 vCPUs (AMD EPYC).", "r²SCAN+rVV10 relaxations of the defect with the wall at one place, in our DFT code, with starts or steps proposed by the learned potential PET-MAD, 6 runs (216 atoms): 113 to 304 s each on 16 vCPUs (AMD EPYC, Intel Xeon).", "r²SCAN+rVV10 relaxations in our DFT code, where the defect's forms at the wall's places differed, from each other's (216 atoms): 130 s on 16 vCPUs (AMD EPYC).", "r²SCAN+rVV10 elastic bands of one step of the wall, in our DFT code, with starts or steps proposed by the learned potential PET-MAD, 3 runs (216 atoms): 1,207 to 2,053 s each on 16 vCPUs (AMD EPYC).", "r²SCAN relaxation of the unit cell in our DFT code, with starts or steps proposed by the learned potential PET-MAD, and its Berry phases (4 atoms): 22 s on 8 vCPUs (AMD EPYC).", "r²SCAN single points in our DFT code, with a search for lower electronic states (216 atoms): 166 s on 8 vCPUs (AMD EPYC).", "PBEsol relaxation of the unit cell in our DFT code, with starts or steps proposed by the learned potential PET-MAD, and its Berry phases (4 atoms): 20 s on 8 vCPUs (AMD EPYC).", "PBEsol single points in our DFT code, with a search for lower electronic states (216 atoms): 149 s on 8 vCPUs (AMD EPYC).", "LDA relaxation of the unit cell in our DFT code, with starts or steps proposed by the learned potential PET-MAD, and its Berry phases (4 atoms): 17 s on 8 vCPUs (AMD EPYC).", "LDA single points in our DFT code, with a search for lower electronic states (216 atoms): 111 s on 8 vCPUs (AMD EPYC).", "HSE06 relaxation of the unit cell in our DFT code, with starts or steps proposed by the learned potential PET-MAD (4 atoms): 19 s on 8 vCPUs (AMD EPYC).", "HSE06 single points in our DFT code, with a search for lower electronic states, 2 runs (216 atoms): 57 to 94 s each on one H200.", "r²SCAN+rVV10 single points in our DFT code, with a search for lower electronic states (216 atoms): 927 s on 16 vCPUs (AMD EPYC).", "r²SCAN single points in our DFT code, with a search for lower electronic states (216 atoms): 491 s on 16 vCPUs (AMD EPYC).", "PBEsol single points in our DFT code, with a search for lower electronic states (216 atoms): 205 s on 16 vCPUs (AMD EPYC).", "LDA single points in our DFT code, with a search for lower electronic states (216 atoms): 248 s on 16 vCPUs (AMD EPYC)."]}